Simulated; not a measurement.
{"formula": "SrCaY4S8", "space_group": "R3m", "property": "lattice thermal conductivity", "of": {"temperature_K": 600}, "method": {"name": "the phonons' Boltzmann equation with three-phonon, four-phonon and isotope scattering, and wave-like tunnelling between branches, on forces from r²SCAN+rVV10", "program": "The DFT code, phono3py 4.13 and FourPhonon 1.3, with our own scripts for the force constants", "known_error": "In our test of r²SCAN near 300 K on 44 crystals that are bonded in three dimensions, it lay typically 13% above single crystals' measured values and 50% above polycrystals', and one in ten was off by a factor of 2."}, "notes": ["The crystal is taken as perfectly ordered, and any mixing of its elements on one kind of site, as in a solid solution, would usually lower the conductivity, and greatly if their masses differ widely.", "The conductivity is a mean over directions, for the perfect lattice as it is at 0 K, whether or not that survives to this temperature.", "The force constants were fitted to the forces in 100 randomly displaced supercells, with Born charges found by perturbation theory with r²SCAN.", "The strongest bonds set the cubic forces' share, which says little of a loosely held atom.", "The carriers' medians are weighted by the heat that each mode carries, and that of the free path needn't be the product of the other two. These medians follow whichever modes still carry the heat, so more scattering can raise them.", "Branches are counted from the lowest at each wavevector.", "The phonons' mesh has 729 wavevectors, and a listed mode's share of the heat is that of all its equivalent wavevectors together. The modes nearest Γ also stand for the longer waves that the mesh misses, so their shares, and those of the lowest frequencies, depend on the mesh.", "Tunnelling between branches is in the conductivity, and is left out of the shares of the heat and of the medians.", "An element's sites are numbered in the order in which the structure lists them.", "Wavevectors q are in the reciprocal axes of the conventional cell.", "The remaining notes are on the crystal's structure and ground state.", "The gap in r²SCAN+rVV10 is typically 20 to 30% too narrow, by our tests."], "structure": {"cell": {"a": 8.092, "c": 20.25}, "sites": [["Sr", "3a", 0, 0, 0], ["Ca", "3a", 0, 0, 0.3748], ["Y", "3a", 0, 0, 0.6222], ["Y", "9b", 0.1698, 0.8302, 0.8313], ["S", "3a", 0, 0, 0.239], ["S", "3a", 0, 0, 0.7558], ["S", "9b", 0.1575, 0.8425, 0.0923], ["S", "9b", 0.1725, 0.8275, 0.5742]], "relaxed_in": "r²SCAN+rVV10", "starting_structure": "a calculated one from the Alexandria database"}, "values": {"conductivity_W_per_m_K": 2.1, "conductivity_by_axis_W_per_m_K": {"a": 2.0, "b": 2.0, "c": 2.1}, "isotopically_pure_conductivity_W_per_m_K": 2.1, "conductivity_in_100_nm_grains_W_per_m_K": 1.5, "frequency_below_which_heat_is_carried_in_100_nm_grains_cm-1": {"50%": 46, "90%": 136}, "percent_of_heat_by_the_lowest_three_branches_in_100_nm_grains": 65, "lattice_thermal_diffusivity_mm2_per_s": 1.4, "isochoric_heat_capacity_MJ_per_m3_K": 1.48, "heat_carriers": {"median_free_path_nm": 28, "median_speed_km_per_s": 2.4, "median_lifetime_ps": 9.9, "percent_of_heat_capacity_that_carries_half_the_heat": 0.74}, "frequency_below_which_heat_is_carried_cm-1": {"50%": 39, "90%": 113}, "percent_of_heat_by_frequency_cm-1": {"0 to 20": 12, "20 to 40": 43, "40 to 60": 18, "60 to 80": 9, "80 to 100": 5, "100 to 120": 3, "120 to 140": 2, "140 to 160": 2, "160 to 180": 2, "over 180": 3}, "percent_of_heat_by_branch": {"1": 19, "2": 31, "3": 24, "4": 2, "5": 3, "6": 6, "7 to 42": 14}, "modes_that_carry_the_most_heat": [{"branch": 3, "at": "q = (1/9, 0, 0)", "equivalent_wavevectors": 6, "frequency_cm-1": 28, "speed_km_per_s": 5.2, "lifetime_ps": 35, "percent_of_heat": 8.0}, {"branch": 2, "at": "q = (1/9, 0, 0)", "equivalent_wavevectors": 6, "frequency_cm-1": 13, "speed_km_per_s": 2.5, "lifetime_ps": 66, "percent_of_heat": 3.5}, {"branch": 3, "at": "q = (1/9, 0, 1/3)", "equivalent_wavevectors": 6, "frequency_cm-1": 39, "speed_km_per_s": 5.0, "lifetime_ps": 18, "percent_of_heat": 3.5}, {"branch": 3, "at": "q = (0, 0, 1/3)", "equivalent_wavevectors": 2, "frequency_cm-1": 30, "speed_km_per_s": 5.3, "lifetime_ps": 36, "percent_of_heat": 3.4}, {"branch": 3, "at": "q = (0, 1/9, 1/3)", "equivalent_wavevectors": 6, "frequency_cm-1": 37, "speed_km_per_s": 4.8, "lifetime_ps": 16, "percent_of_heat": 2.9}, {"branch": 2, "at": "q = (1/9, 0, 1/3)", "equivalent_wavevectors": 6, "frequency_cm-1": 20, "speed_km_per_s": 2.7, "lifetime_ps": 44, "percent_of_heat": 2.5}, {"branch": 2, "at": "q = (0, 1/9, 1/3)", "equivalent_wavevectors": 6, "frequency_cm-1": 19, "speed_km_per_s": 2.5, "lifetime_ps": 46, "percent_of_heat": 2.2}, {"branch": 1, "at": "q = (0, 1/9, 1/3)", "equivalent_wavevectors": 6, "frequency_cm-1": 19, "speed_km_per_s": 2.6, "lifetime_ps": 36, "percent_of_heat": 1.9}], "heat_capacity_weighted_anharmonic_linewidth_percent_of_frequency": 3.0, "cubic_forces_at_classical_thermal_displacements_percent_of_harmonic": 28, "four_phonon_percent_of_heat_carrying_phonons_scattering": 12, "tunnelling_percent_of_conductivity": 13}, "ground_state": {"method": "r²SCAN+rVV10", "program": "dft", "energy_above_hull_meV_per_atom": 136, "magnetic_order": "none"}, "notes_on_the_results": {"notes": ["The conductivity would be 12% higher without four-phonon scattering, and 1% lower in the relaxation-time approximation.", "Our own correction for the longest sound waves, which phono3py's mesh samples poorly, gives 12% of the conductivity.", "The grains' walls are taken to scatter every phonon. The conductivity in grains includes 0.26 W/(m K) of tunnelling, which was calculated again with the walls' scattering added to the modes' widths.", "Tunnelling isn't calculated again for the mean values without four-phonon scattering and with one isotope of each element, but is held at 0.26 W/(m K).", "By the fitted force constants, the lowest optical mode at Γ is 59 cm⁻¹, with 40% of its kinetic energy on Y (40% on Y2), 34% on Sr and 26% on S; and the lowest mode of the waves that double the cell, at q = (1/2, 0, 1/2), is 38 cm⁻¹, moving the atoms mostly perpendicular to c, with 34% of its kinetic energy on S (16% on S3 and 14% on S4), 33% on Y (27% on Y2) and 31% on Sr. Under 40 cm⁻¹ the fit can be off by tens of cm⁻¹, and can hide a weak instability. A mode can be low because its atoms are heavy, so these shares needn't show which atom is held most loosely.", "A separate calculation of its harmonic spectrum, by frozen waves, found no imaginary mode at its own wavevectors."]}, "run_times": {"this_property": ["Drawing of randomly displaced supercells: 1 s on 4 vCPUs (Intel Xeon).", "r²SCAN+rVV10 single point, 104 runs: from 5 s (42 atoms, 4 k-points) to 61 s (70 atoms, 2×2×2 k-mesh) on 16 vCPUs, summing to 22 min.", "r²SCAN DFPT permittivity and Born charges with their ground state (14 atoms, 50 k-points, further k-points of its own for the field's response): 30 s on 16 vCPUs (Intel Xeon).", "phono3py and FourPhonon, phonon Boltzmann transport with three-phonon scattering and randomly sampled four-phonon processes, after a fit of force constants to given forces (14 atoms, 729 three-phonon q-points): 5.9 min on 16 vCPUs (AMD EPYC).", "Together these used 7.7 vCPU-hours."]}}